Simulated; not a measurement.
{"formula": "Mn2Zn6Ge", "space_group": "C2/m", "property": "altermagnetism and spin splitting", "method": {"name": "r²SCAN", "program": "dft", "known_error": "Its classing of a given order agreed with a second analysis for all 137 antiferromagnets in our tests, so it is as sure as the calculated order and structure."}, "notes": ["In the calculated order, spins are opposed in all of the Mn–Mn pairs at 2.88 Å and in none at 3.57 Å. The real crystal's pattern can be another.", "The remaining notes are on the crystal's structure and ground state.", "r²SCAN can give a metal moments that are too large, or that the real one lacks, and can choose the wrong order."], "values": {"is_altermagnet": false, "largest_spin_moment_within_a_sphere_μB": 3.62}, "structure": {"cell": {"a": 11.823, "b": 3.803, "c": 6.033, "beta": 108.49}, "sites": [["Mn", "4i", 0.4494, 0, 0.6878], ["Zn", "4i", 0.1106, 0, 0.6511], ["Zn", "4i", 0.2291, 0, 0.3415], ["Zn", "4i", 0.3268, 0, 0.0019], ["Ge", "2a", 0, 0, 0]], "relaxed_in": "r²SCAN", "starting_structure": "a calculated one from the Alexandria database"}, "ground_state": {"method": "r²SCAN", "program": "dft", "energy_above_hull_meV_per_atom": 55, "magnetic_order": "antiferromagnetic"}, "notes_on_the_results": {"notes": ["It isn't an altermagnet, since a translation takes one spin's atoms to the other's, which makes the two spins' bands the same at every k-point. None of the orders that were searched is one."]}}